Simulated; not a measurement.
{"formula": "Ag2AuAsS4", "space_group": "I-4", "property": "piezoelectric response", "method": {"name": "r²SCAN, from the Berry phases and stresses of strained cells, the Born charges and the vibrations at Γ, at 0 K", "program": "dft", "known_error": "In our tests of r²SCAN on three crystals like wurtzite, d₃₃ was 2 to 20% from the measured one, and a soft crystal's coefficients, or those whose electrons' and atoms' parts largely cancel, can be much further off."}, "notes": ["The values leave out spin–orbit coupling.", "The remaining notes are on the crystal's structure and ground state.", "The ground state's two gaps alone don't show whether spin–orbit coupling has inverted the bands.", "r²SCAN puts Cu's and Ag's filled d levels too high, so such a compound's gap is typically 0.6 to 1.1 eV too narrow, and can close."], "values": {"largest_longitudinal_e_C_per_m2": null, "largest_longitudinal_d_pC_per_N": null, "largest_shear_d_pC_per_N": null, "size_of_hydrostatic_d_pC_per_N": null, "largest_longitudinal_g_mV_m_per_N": null, "largest_thickness_coupling_k2_percent": null, "largest_shear_thickness_coupling_k2_percent": null, "largest_clamped_film_e31f_C_per_m2": null, "largest_harvesting_figure_GPa": null, "e_C_per_m2": null, "d_pC_per_N": null}, "structure": {"cell": {"a": 5.722, "c": 11.01}, "sites": [["Ag", "2a", 0, 0, 0], ["Ag", "2c", 0, 0.5, 0.25], ["Au", "2b", 0, 0, 0.5], ["As", "2d", 0, 0.5, 0.75], ["S", "8g", 0.2195, 0.2724, 0.6335]], "relaxed_in": "r²SCAN", "starting_structure": "a calculated one from the Alexandria database"}, "ground_state": {"method": "r²SCAN", "program": "dft", "energy_above_hull_meV_per_atom": 93, "magnetic_order": "none"}, "notes_on_the_results": {"notes": ["No reliable coefficients were found. A vibration at Γ is imaginary, at 41i cm⁻¹, so in r²SCAN the crystal would distort, unless zero-point motion or heat holds it. The response to a strain is given only at a minimum. That vibration's kinetic energy is 54% Au, 26% Ag and 13% S.", "Its numbers would have been too unsure to count in any case. In r²SCAN the least direct gap is only 0.26 eV, under our limit of 0.3 eV, below which the response to a field may not be converged."]}, "run_times": {"this_property": ["r²SCAN DFPT Γ-point phonons, permittivity and Born charges with their ground state (8 atoms, 200 k-points, further k-points of its own for the field's response): 2.1 min on 16 vCPUs (Intel Xeon)."]}}